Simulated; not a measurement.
{"formula": "Mg3Zn2Ga", "space_group": "Cmmm", "property": "plasma frequency and Fermi velocity", "method": {"name": "r²SCAN", "program": "The DFT code and BoltzTraP2 26.3.1", "known_error": "In our tests on 28 metals, its plasma frequencies missed the measured ones by 13% in the median and were mostly too high, most of all in the magnets Fe and FeSn, at 1.7 and 2.6 times the measured."}, "notes": ["BoltzTraP2 interpolated the bands from 2106 irreducible k-points. The sums over the Fermi surface are at 300 K, without spin–orbit coupling. The plasma frequency is Drude's, unscreened. All electrons are taken to have one mean free path λ, which isn't calculated. Correlations that make electrons heavier are left out."], "values": {"plasma_frequency_eV": 8.68, "rms_fermi_velocity_1e5_m_per_s": 12.9, "resistivity_times_mean_free_path_1e-16_ohm_m2": 8.76, "lowest_plasma_frequency_eV": 8.39, "highest_plasma_frequency_eV": 9.17, "resistivity_times_mean_free_path_along_best_axis_1e-16_ohm_m2": 7.95, "resistivity_times_mean_free_path_along_worst_axis_1e-16_ohm_m2": 9.32}, "structure": {"cell": {"a": 4.517, "b": 13.568, "c": 3.482}, "sites": [["Mg", "2a", 0, 0, 0], ["Mg", "4i", 0, 0.3321, 0], ["Zn", "4j", 0, 0.1682, 0.5], ["Ga", "2c", 0.5, 0, 0.5]], "relaxed_in": "r²SCAN", "starting_structure": "a calculated one from the Alexandria database"}, "ground_state": {"method": "r²SCAN", "program": "dft", "energy_above_hull_meV_per_atom": 77, "magnetic_order": "none"}, "notes_on_the_results": {"notes": ["The plasma frequency is 9.17 eV along c, 8.47 along a and 8.39 along b, with a root mean square of 8.68. On their own k-mesh, these sums have 0.31 states per eV and atom at the Fermi level.", "The resistivity times λ is 7.95 × 10⁻¹⁶ Ω m² along c, 9.14 along a and 9.32 along b, with a harmonic mean of 8.76."]}, "run_times": {"this_property": ["r²SCAN single point with band energies (6 atoms, 384 k-points, bands at 132 k-points): 13 s on 4 vCPUs (AMD EPYC).", "r²SCAN single point with band energies, 7 runs (6 atoms, 384 k-points): from 5 s (bands at 320 k-points) to 11 s (bands at 1,053 k-points) on 16 vCPUs (AMD EPYC), summing to 53 s.", "BoltzTraP2, band interpolation and Boltzmann transport, 4 runs (6 atoms): from 9 s (4 bands, 132 irreducible k-points) to 37 s (6 bands, 2,106 irreducible k-points) on 4 vCPUs (AMD EPYC), summing to 76 s.", "Together these used 20 vCPU-minutes."]}}